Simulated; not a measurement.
{"formula": "Nb2Ga3Ge", "space_group": "C2/m", "property": "Bader charges", "method": {"name": "r²SCAN, with Bader's analysis of the density", "program": "our DFT code", "known_error": "In our tests on over 100 crystals, our DFT code's and VASP's mean charges of an element differed by 0.01 e in the median, and by about 0.3 e at most, in perchlorates, where our DFT code's match a calculation with all the electrons."}, "notes": ["Sites are numbered by element in the order of the structure's list, and are given only where an element's atoms differ by 0.05 e or more.", "A Bader charge is not an oxidation state: in a salt it's usually smaller, and in an alloy it also counts how the atoms share the space.", "Our own script averages the atoms' charges, and gives any maximum of the density on a bond between two like atoms of a non-metal or metalloid to those atoms.", "Electrons between the atoms, as in an electride, count as an atom's unless the density has a maximum there."], "values": {"mean_charges_e": {"Nb": 0.76, "Ga": -0.2, "Ge": -0.92}, "charges_of_unlike_sites_e": {"Ga1": -0.05, "Ga2": -0.33, "Ga3": -0.22}, "mean_basin_volumes_Å3": {"Nb": 15.7, "Ga": 17.5, "Ge": 18.2}}, "structure": {"cell": {"a": 11.99, "b": 3.651, "c": 9.564, "beta": 102.59}, "sites": [["Nb", "4i", 0.0339, 0, 0.3486], ["Nb", "4i", 0.265, 0, 0.6339], ["Ga", "4i", 0.1605, 0, 0.8751], ["Ga", "4i", 0.1799, 0, 0.1466], ["Ga", "4i", 0.484, 0, 0.8679], ["Ge", "4i", 0.3945, 0, 0.4308]], "relaxed_in": "r²SCAN", "starting_structure": "a calculated one from the Alexandria database"}, "ground_state": {"method": "r²SCAN", "program": "our DFT code", "energy_above_hull_meV_per_atom": 90, "magnetic_order": "none"}, "run_times": {"this_property": ["Our DFT code, r²SCAN single point with Bader charges (12 atoms, 540 k-points): 24 s on 16 vCPUs (Intel Xeon)."]}}